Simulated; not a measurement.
{"formula": "Sr8P5H", "space_group": "I-4", "property": "orbital make-up of the electronic states", "method": {"name": "r²SCAN+rVV10, with Löwdin's projections of the states", "program": "our DFT code", "known_error": "In our tests on 61 crystals, our DFT code and VASP agreed within 0.05 eV on a centre and 1 point on a share nine times in ten, but another choice of orbitals often changes a share by 10 to 60% of itself, and typically moves a centre by 0.1 eV, or by 0.3 for an early metal's d and 0.7 for a metal's p."}, "notes": ["Our DFT code projects the states on free atoms' orbitals, made orthogonal by Löwdin's method, and our own script averages over energy, so counts and shares are approximate.", "A shell's centre is the mean energy of the middle 80% of its filled states, over all its element's atoms, and its marks are the means around their 10% and 90% points. Its count includes its share of the bonds, so a formally empty shell has one too.", "Energies are from the valence-band top, and states are counted down to −12 eV, or −17 for P 3p. A shell may have gaps between its marks, so its centre is a mean and needn't be a level. Weight in a distant band can pull a mark far out, and the centre too.", "The shares of the highest filled and the lowest empty state are means over any states that are degenerate with them. Those within 0.3 eV can differ, since a flatter band nearby can outweigh that state.", "The rest of the states lies in shells that aren't named, such as most elements' outer s, or in no orbital, as between the atoms. Most metals' empty p shells aren't projected on, so their neighbours' counts and shares take in part of that weight.", "The empty d shell of Sr is projected on for the shares, and not for the counts.", "The d shell of Sr is wide enough to take in part of the neighbours' states, so its weight in the filled states can be too high.", "The remaining notes are on the crystal's structure and ground state.", "The gap in r²SCAN+rVV10 is typically 20 to 30% too narrow, by our tests."], "values": {"filled_shells": {"P 3p": {"electrons_per_atom": 4.9, "centre_eV": -1.02, "lower_mark_eV": -2.0, "upper_mark_eV": -0.3}, "H 1s": {"electrons_per_atom": 1.6, "centre_eV": -3.05, "lower_mark_eV": -3.3, "upper_mark_eV": -1.6}}, "shares_within_0.3_eV_of_the_valence_band_top_percent": {"P 3p": 75, "Sr 4d": 21, "the rest": 4}, "shares_within_0.3_eV_of_the_conduction_band_bottom_percent": {"Sr 4d": 81, "P 3p": 4, "the rest": 15}, "shares_of_the_highest_filled_state_percent": {"P 3p": 76, "Sr 4d": 20, "the rest": 4}, "shares_of_the_lowest_empty_state_percent": {"Sr 4d": 81, "P 3p": 2, "the rest": 17}}, "structure": {"cell": {"a": 9.172, "c": 9.235}, "sites": [["Sr", "8g", 0.0678, 0.1788, 0.3052], ["Sr", "8g", 0.0714, 0.3111, 0.9297], ["P", "2a", 0, 0, 0], ["P", "8g", 0.1317, 0.2489, 0.6188], ["H", "2c", 0, 0.5, 0.25]], "relaxed_in": "r²SCAN+rVV10", "starting_structure": "a calculated one from the Alexandria database"}, "ground_state": {"method": "r²SCAN+rVV10", "program": "our DFT code", "energy_above_hull_meV_per_atom": 28, "magnetic_order": "none"}, "run_times": {"this_property": ["Our DFT code, r²SCAN+rVV10 single point with density of states, 2 runs (14 atoms, 4×4×4 k-mesh, 9×9×9 k-mesh for the density of states): 84 s to 1.8 min each on 16 vCPUs (Intel Xeon).", "Of these, the runs added for the analysis of the shells (methods run: r²SCAN+rVV10) used 22 vCPU-minutes.", "Of these, the runs added for the analysis of the band edges (methods run: r²SCAN+rVV10) used 29 vCPU-minutes.", "A calculation may also rest on runs that weren't added for it."]}}